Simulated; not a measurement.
{"formula": "V3AlC", "space_group": "Pnma", "property": "Bader charges", "method": {"name": "r²SCAN, with Bader's analysis of the density", "program": "our DFT code", "known_error": "In our tests on over 100 crystals, our DFT code's and VASP's mean charges of an element differed by 0.01 e in the median, and by about 0.3 e at most, in perchlorates, where our DFT code's match a calculation with all the electrons."}, "notes": ["Sites are numbered by element in the order of the structure's list, and are given only where an element's atoms differ by 0.05 e or more.", "A Bader charge is not an oxidation state: in a salt it's usually smaller, and in an alloy it also counts how the atoms share the space.", "Our own script averages the atoms' charges, and gives any maximum of the density on a bond between two like atoms of a non-metal or metalloid to those atoms.", "Electrons between the atoms, as in an electride, count as an atom's unless the density has a maximum there."], "caution": "The crystal's structure or ground state is in some doubt; see the notes after the results.", "structure": {"cell": {"a": 8.796, "b": 2.999, "c": 9.222}, "sites": [["V", "4c", 0.0775, 0.25, 0.2497], ["V", "4c", 0.1793, 0.25, 0.7142], ["V", "4c", 0.3739, 0.25, 0.4724], ["Al", "4c", 0.375, 0.25, 0.983], ["C", "4c", 0.0216, 0.25, 0.8661]], "relaxed_in": "r²SCAN", "starting_structure": "a calculated one from the Alexandria database"}, "values": {"mean_charges_e": {"V": 0.71, "Al": -0.24, "C": -1.88}, "charges_of_unlike_sites_e": {"V1": 0.68, "V2": 0.49, "V3": 0.95}, "mean_basin_volumes_Å3": {"V": 11.6, "Al": 15.4, "C": 10.7}}, "ground_state": {"method": "r²SCAN", "program": "our DFT code", "energy_above_hull_meV_per_atom": 119, "magnetic_order": "antiferromagnetic", "kind_of_order_is_decided_in_this_method": false}, "notes_on_the_results": {"notes": ["The remaining notes are on the crystal's structure and ground state.", "The magnetic order is undecided, since the lowest states are too close to rank with confidence. DFT often gives a metal weak moments that the real one lacks, so this one's may not be real."]}, "run_times": {"this_property": ["Our DFT code, r²SCAN single point with Bader charges (20 atoms, 352 k-points, spin-polarised): 7.0 min on 16 vCPUs (AMD EPYC)."]}}